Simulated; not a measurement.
{"formula": "CrNb3S6", "space_group": "P6_322", "property": "surface energy and work function", "of": {"face": "(1 0 -1 1)", "terminations": ["S, with Nb at 0.59 Å, S at 0.79 Å, S at 1.21 Å, Nb at 1.36 Å, S at 1.57 Å and Cr at 1.76 Å beneath it as cut", "S, with Nb at 0.61 Å, S at 0.78 Å, S at 1.23 Å, Nb at 1.37 Å, S at 1.57 Å, S at 1.99 Å, Nb at 2.14 Å, S at 2.35 Å and Cr at 2.55 Å beneath it as cut"]}, "method": {"name": "r²SCAN on a slab", "program": "dft", "known_error": "In our r²SCAN tests on four faces of Fe and Ni, work functions were 0.25 to 1.0 eV too low, and Fe's mean surface energy matched measurement; other magnets' are untested."}, "notes": ["Those differ slightly, which adds to the error of any difference between the runs, and can by itself fail a check.", "The slab was started in the crystal's magnetic order, and no other was tried at the face.", "The surface stress is rough: in our test on one face of a metal, it went from 0.8 to 1.9 N/m with the mesh and the thickness.", "The moments are sizes, for each element's outermost atoms, however deep those lie. Each is within a sphere whose radius is about 0.4 of its atom's shortest bond, so a change in that bond at the face changes the value by that alone.", "The cut isn't flat, but goes round some atoms.", "The slab's two sides differ, so its energy and stress are their means, and any pair of numbers is in the order of the terminations.", "The slab is bare and stoichiometric. A learned potential (PET-OMat) chose its cut and starting positions, from which r²SCAN relaxed it, with its middle held. A reconstruction may have been missed, and no other thickness was tried.", "The remaining notes are on the crystal's structure and ground state.", "Without a U, r²SCAN can turn an insulating sulfide or selenide with moments into a metal, as r²SCAN did GaV₄S₈ in our tests, though most such metals had no gap in HSE06 either.", "r²SCAN can give a metal moments that are too large, or that the real one lacks, and can choose the wrong order."], "values": {"mean_surface_energy_J_per_m2": 1.49, "work_function_eV": [4.48, 4.57], "mean_tensile_surface_stress_averaged_over_directions_N_per_m": 0.3, "outer_atoms_move_out_from_slab_middle_A": [{"S": 0.07}, {"S": 0.06}], "moment_within_spheres_of_topmost_atoms_μB": [{"Cr": 3.0}, {"Cr": 3.04}], "their_moment_within_spheres_in_the_crystal_μB": [{"Cr": 2.84}, {"Cr": 2.84}]}, "structure": {"cell": {"a": 5.786, "c": 12.206}, "sites": [["Cr", "2c", "1/3", "2/3", 0.25], ["Nb", "2a", 0, 0, 0], ["Nb", "4f", "1/3", "2/3", 0.5036], ["S", "12i", 0.0035, 0.3349, 0.1288]], "relaxed_in": "r²SCAN", "starting_structure": "a calculated one from the Materials Project", "slab": {"atoms": 60, "thickness_A": 13.9, "surface_cell": {"a": 5.79, "b": 13.51, "gamma": 77.6}}}, "ground_state": {"method": "r²SCAN", "program": "dft", "energy_above_hull_meV_per_atom": 0, "magnetic_order": "ferromagnetic"}, "notes_on_the_results": {"notes": ["The cut breaks 10.5 Nb–Nb (3.34 Å), 10.5 Nb–S (2.47 to 2.51 Å) and 3.9 Cr–S (2.42 Å) bonds per nm², for the two new faces together.", "Another cut of this face gives 1.5 J/m², as the mean of its two sides."]}, "run_times": {"this_property": ["The learned potential PET-OMat, first guess at the structure, which DFT may not use (20 atoms): 10 s on 4 vCPUs (Intel Xeon).", "The learned potential PET-OMat, screening and relaxations of candidate slabs, 4 runs: from 46 s (at most 96 atoms, 1 face) to 3.1 min (at most 96 atoms, 8 faces) on 16 vCPUs, summing to 6.5 min.", "r²SCAN relaxation in a fixed cell, 4 runs (spin-polarised, cell with vacuum): from 26 s (20 atoms, 49 k-points, 4 steps) to 3.4 min (60 atoms, 21 k-points, 7 steps) on 16 vCPUs (AMD EPYC), summing to 8.7 min.", "r²SCAN single point, 10 runs (spin-polarised): from 43 s (20 atoms, 100 k-points, cell with vacuum) to 7.7 min (60 atoms, 40 k-points, cell with vacuum) on 16 vCPUs (AMD EPYC), summing to 34 min.", "r²SCAN relaxation in a fixed cell, 2 runs (60 atoms, 21 k-points, spin-polarised, cell with vacuum): 45 min (6 steps) and 79 min (8 steps) on 16 vCPUs (AMD EPYC).", "Together these used 46 vCPU-hours.", "These runs were for 6 cuts of its faces together."]}}